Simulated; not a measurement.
{"step": "Mo(Cp)* → Mo* + (Cp)*", "abbreviations": {"Cp": "cyclopentadienyl, C5H5"}, "face": "β-Mo₂N(001)", "about": "Part of a network of reactions for the thermal atomic layer deposition of Mo2N on itself. The slab was cut from the crystal at rev-vdW-DF2's lattice (a = 4.244, c = 7.987 Å), and is 10.3 Å thick, with its lowest 67% of atoms held and Mo and N outermost. In rev-vdW-DF2 it had the lowest surface energy of 12 endings with the film's own formula, of 8 low-index faces that aren't polar, each in its smallest cell. In rev-vdW-DF2's tests of this slab with Cl, CO and an adatom, a finer k-mesh than the energies' moved an energy of adsorption by up to 0.03 eV (1.3%), a wider cell (where the site was the same) by 0.01 eV (0.4%), and more held layers by 0.01 eV (0.6%), where the percentages are of those energies' mean size. In rev-vdW-DF2 3.5% of the bulk crystal's phonon modes are imaginary, down to 125i cm⁻¹, so it may distort, though this slab didn't. By that functional's static energies this ending would take up more N wherever the film is stable, so a lone fragment here binds to a face that would probably be partly covered. Vibrations are taken on a rigid slab, so by the reduced mass the stretch of a bond to one of its N, other than H's, can be a quarter or more too low. The film is taken to be this form of the crystal, though it may grow in another, or be amorphous.", "method": "Plane-wave PAW DFT in our DFT code. rev-vdW-DF2 made the structures and vibrations, from starts that learned potentials proposed, and r²SCAN+rVV10, optB88-vdW and RPBE are single points on those structures. optB88-vdW is close kin to rev-vdW-DF2, so their agreement shows little, and RPBE has no dispersion, so it binds large fragments too weakly. A star marks what is adsorbed. Each fragment is alone in its cell on a clean face, where a film that grows is crowded and rough. Energies are electronic, with no zero-point energy unless they say so. The slab is Mo72N36, with its lowest 72 atoms held, in a cell of 1.08 nm² by 27.5 Å, with a dipole correction. Its k-mesh is 2×2 shifted for structures and 3×3 shifted for energies, which are extrapolated from a Gaussian smearing of 0.2 eV. Each energy had a search for lower electronic states. rev-vdW-DF2's also tested for a magnet, and the other methods have spin only where it found one. Wavenumbers are with the slab held still, so by the reduced mass the stretch of a bond to one of its atoms is too low, by up to about half where that atom is much the lighter. Reactants and products are each at their lowest found, and apart, from runs that aren't among those timed here. Atoms count as bonded within 1.22 times the sum of their covalent radii plus 0.1 Å, and hollows of different stacking aren't told apart.", "search": "The learned potential PET-MAD began 64 scans, and refined the lowest. Another learned potential climbed from 32 copies of the lowest tops. DFT tried 2 of the lowest paths, and a lower one may exist. Moves between sites and conformers are taken to be faster than the step. One calculator jumped between all these structures, which is the likely cause of any warning on its trajectory's energy.", "known_errors": ["Against 15 barriers of small molecules on Ru, Rh, Ir and NiAl, derived from measurements (three are those of functionals that match molecular beams, one of them RPBE), the mean absolute error was 0.41 eV (46% of the mean size) in rev-vdW-DF2, 0.50 (55%) in r²SCAN+rVV10, 0.35 (39%) in optB88-vdW and 0.16 (18%) in RPBE. On average rev-vdW-DF2 put the 7 from the gas 0.56 eV (77%) too low, the 5 splittings on the surface 0.29 eV (31%) too low and the 3 recombinations 0.28 eV (22%) too high. In rev-vdW-DF2, 29 differences between them of over 0.2 eV (0.87 on average) were 58% off, and 86% had the right sign. So rev-vdW-DF2 missed our pass mark (0.2 eV and 25%, with differences under 50% off and 85% right in sign). RPBE met it. Trends between faces are barely tested. No measured case had a halogen, a precursor or a large ligand, or was on Mo or a silicide.", "In all 26 whole reactions that were checked against tabulated enthalpies (of metal halides, carbonyls and RuO₄), all four methods put the way from the gaseous precursor to the film too far uphill, by a mean 1.6 to 1.9 eV a molecule (47% to 57% of the mean size). Their spread doesn't show this error, and how it's shared among the steps is unknown.", "A random 162 steps were searched again on PET-MAD alone, about three times as hard and from another seed. In rev-vdW-DF2 its top was over 0.1 eV lower (about 14% of a typical barrier) in 24, and that much higher in 11. Only 10 of the lower ones were converged saddles that lead to the products, and those were at most 0.5 eV lower.", "As a test of the program alone, VASP made r²SCAN+rVV10 single points on the same structures for 1099 steps of smaller fragments without spin. Its barriers differed from our DFT code's by a mean 0.004 eV (0.6% of their mean size), and by at most 0.03."], "outcome": "On the lowest proposed path DFT found no saddle, and its products relaxed straight back to the reactants. The path may rise further, so the barrier is a lower bound for it. The top is no stationary point: DFT relaxed it with its reacting coordinates held where PET-MAD's path was highest, and with springs on any other bond within the adsorbate that was about to part.", "top_above_the_reactants_eV": {"rev-vdW-DF2": 1.07, "r²SCAN+rVV10": 1.22, "optB88-vdW": 1.07, "RPBE": 1.6, "range": "0.53 eV, 43% of their mean size (0.15 eV without RPBE)"}, "reaction_energy_eV": {"rev-vdW-DF2": 0.76, "r²SCAN+rVV10": 1.05, "optB88-vdW": 0.88, "RPBE": 1.62, "range": "0.86 eV, 80% of their mean size (0.29 eV without RPBE)", "signs": "agree"}, "rates": {"about": "By transition-state theory, at kT/h over the highest in free energy of the top and the two sides, with no tunnelling, diffusion or count of equivalent paths. Where two fragments meet, a constant is per site, and is to be multiplied by both coverages. The adsorbate's atoms vibrate harmonically on a rigid slab, with imaginary modes and those under 50 cm⁻¹ raised to that, which understates the entropy of what is loosely bound.", "°C": [200, 300, 400], "forward": {"rev-vdW-DF2_zero_point_change_to_the_top_eV": -0.14, "rev-vdW-DF2_prefactor_over_the_top_at_300_°C_per_s": "3.4e+12", "log10_rate_constant_per_s": {"rev-vdW-DF2": [2.5, 4.3, 5.6], "r²SCAN+rVV10": [0.9, 3.0, 4.5], "optB88-vdW": [2.5, 4.3, 5.6], "RPBE": [-3.6, -0.7, 1.3], "range": [6.1, 5.0, 4.3], "range_without_RPBE": [1.6, 1.3, 1.1]}}, "backward": {"rev-vdW-DF2_zero_point_change_to_the_top_eV": -0.01, "rev-vdW-DF2_prefactor_over_the_top_at_300_°C_per_s": "1.4e+13", "log10_rate_constant_per_s": {"rev-vdW-DF2": [9.9, 10.5, 11.0], "r²SCAN+rVV10": [11.5, 11.8, 12.0], "optB88-vdW": [11.2, 11.6, 11.8], "RPBE": [13.0, 13.1, 13.1], "range": [3.1, 2.6, 2.1], "range_without_RPBE": [1.6, 1.3, 1.0]}}}, "in_rev-vdW-DF2": {"apart": {"Mo(Cp)*": "Mo to 4 Mo and 1 N", "Mo*": "Mo to 5 Mo", "(Cp)*": "C to 1 Mo (×2); C to 2 Mo (×2); H to 1 Mo (×2)"}, "along_the_path": {"before": {"eV_against_the_top_on_the_structures_mesh": -0.16, "parting_Mo1–C8_Å": 2.4, "bonded": "Mo to 4 Mo; C to 1 Mo (×3)"}, "top": {"eV_against_the_top_on_the_structures_mesh": 0.0, "parting_Mo1–C8_Å": 2.33, "bonded": "Mo to 4 Mo; C to 1 Mo"}}, "at_the_top": {"bonds_to_the_slab_Å": {"Mo1–Mo(s)": [2.28, 2.51, 2.84, 3.0], "C2–Mo(s)": [2.32]}, "own_bonds_Å": {"C2–C4": 1.46, "C4–C6": 1.4, "Mo1–C8": 2.33, "C6–C8": 1.44, "Mo1–C10": 2.64, "C2–C10": 1.48, "C8–C10": 1.45}, "bader_charge_e": -0.4, "bader_charges_e": {"Mo1": 0.24, "C2": -0.2, "C4": -0.15, "C6": -0.07, "C8": -0.22, "C10": -0.18}, "work_function_eV": {"clean": 4.15, "with_it": 3.78}, "d_band_centre_of_the_bonded_atoms_when_clean_eV": -0.29, "largest_move_of_a_slab_atom_Å": 0.38, "wavenumbers_cm-1": "41i 62 82 102 135 168 213 220 281 533 556 581 625 662 742 779 821 828 928 934 1005 1011 1050 1203 1243 1293 1345 1378 2973 2986 3074 3087 3124", "structure_Å": "Mo1 0.00 0.00 1.38; C2 -1.43 3.43 1.90; H3 -2.32 4.02 2.15; C4 -0.09 3.96 2.13; H5 0.16 5.02 2.15; C6 0.72 2.94 2.67; H7 1.74 3.07 3.02; C8 -0.08 1.77 2.90; H9 0.12 1.06 3.72; C10 -1.40 2.02 2.35; H11 -2.31 1.53 2.71; Mo(s) 1.27 0.96 -0.24; Mo(s) -1.63 -1.93 -0.23; Mo(s) 1.25 -1.97 -0.24; Mo(s) -1.70 0.95 -0.20; Mo(s) -1.67 3.97 -0.34"}}, "run_times": ["a search for a fragment's poses with the learned potential PET-MAD (119 atoms): 1,283 s on 16 vCPUs (Intel Xeon).", "a search for a step's saddles with the learned potential PET-MAD (119 atoms): 4,038 s on 16 vCPUs (Intel Xeon).", "rev-vdW-DF2 search for a saddle and its ends in our DFT code, with the learned potential PET-MAD choosing the steps (119 atoms): 3,180 s on 16 vCPUs (AMD EPYC).", "rev-vdW-DF2 relaxation of a slab in our DFT code (108 atoms): 56 s on 16 vCPUs (AMD EPYC).", "rev-vdW-DF2 single point on a slab in our DFT code, with a search for lower electronic states, 3 runs (108 to 119 atoms): 31 to 1,487 s each on 16 vCPUs (AMD EPYC, Intel Xeon).", "r²SCAN+rVV10 single point on a slab in our DFT code, with a search for lower electronic states, 2 runs (108 to 119 atoms): 195 to 227 s each on 16 vCPUs (AMD EPYC).", "optB88-vdW single point on a slab in our DFT code, with a search for lower electronic states, 2 runs (108 to 119 atoms): 95 to 104 s each on 16 vCPUs (AMD EPYC, Intel Xeon).", "RPBE single point on a slab in our DFT code, with a search for lower electronic states, 2 runs (108 to 119 atoms): 74 to 122 s each on 16 vCPUs (AMD EPYC, Intel Xeon).", "searches for saddles and their ends with a learned potential, and not DFT (119 atoms): 41 s on one shared H100.", "rev-vdW-DF2 force constants of an adsorbate by finite differences in our DFT code, 2 runs (119 atoms): 697 to 1,107 s each on 16 vCPUs (AMD EPYC, Intel Xeon)."]}